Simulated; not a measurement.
{"formula": "MnPt9In2", "space_group": "P4/mmm", "property": "Bader charges", "method": {"name": "r²SCAN, with Bader's analysis of the density", "program": "our DFT code", "known_error": "In our tests on over 100 crystals, our DFT code's and VASP's mean charges of an element differed by 0.01 e in the median, and by about 0.3 e at most, in perchlorates, where our DFT code's match a calculation with all the electrons."}, "notes": ["Sites are numbered by element in the order of the structure's list, and are given only where an element's atoms differ by 0.05 e or more.", "A Bader charge is not an oxidation state: in a salt it's usually smaller, and in an alloy it also counts how the atoms share the space.", "Our own script averages the atoms' charges, and gives any maximum of the density on a bond between two like atoms of a non-metal or metalloid to those atoms.", "Electrons between the atoms, as in an electride, count as an atom's unless the density has a maximum there.", "The values leave out spin–orbit coupling.", "The remaining notes are on the crystal's structure and ground state.", "r²SCAN can give a metal moments that are too large, or that the real one lacks, and can choose the wrong order."], "caution": "The crystal's structure or ground state is in some doubt; see the notes after the results.", "values": {"mean_charges_e": {"Mn": 1.13, "Pt": -0.38, "In": 1.14}, "charges_of_unlike_sites_e": {"Pt1": -0.32, "Pt2": -0.38, "Pt3": -0.41, "Pt4": -0.38}, "mean_basin_volumes_Å3": {"Mn": 9.6, "Pt": 17.1, "In": 12.7}}, "structure": {"cell": {"a": 3.983, "c": 11.934}, "sites": [["Mn", "1a", 0, 0, 0], ["Pt", "1c", 0.5, 0.5, 0], ["Pt", "2e", 0, 0.5, 0.5], ["Pt", "2h", 0.5, 0.5, 0.3301], ["Pt", "4i", 0, 0.5, 0.1595], ["In", "2g", 0, 0, 0.3304]], "relaxed_in": "r²SCAN", "starting_structure": "a calculated one from the Alexandria database"}, "ground_state": {"method": "r²SCAN", "program": "our DFT code", "energy_above_hull_meV_per_atom": 7, "magnetic_order": "ferromagnetic", "kind_of_order_is_decided_in_this_method": false}, "notes_on_the_results": {"notes": ["The remaining notes are on the crystal's structure and ground state.", "The magnetic order is undecided, since the lowest states are too close to rank with confidence."]}, "run_times": {"this_property": ["Our DFT code, r²SCAN single point with Bader charges (12 atoms, 648 k-points, spin-polarised): 45 s on 16 vCPUs (AMD EPYC)."]}}